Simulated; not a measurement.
{"formula": "Ca2Ge7O16", "space_group": "P-4b2", "property": "point defect", "of": {"defect": "Ge vacancy", "site": ["Ge", "2d", 0, 0.5, 0.5]}, "method": {"name": "HSE06 supercell at one k-point, with the atoms relaxed from where r²SCAN left them after a search in PBEsol, and corrected for its size, with r²SCAN's changes of energy in a larger supercell of 200 atoms", "program": "VASP 6.6.1, with our DFT code for the band gap and the permittivities, and pydefect 0.10.1 for the correction", "known_error": "This sort of defect wasn't checked systematically, but donors' levels deeper than 0.1 eV were 0.3 eV from measured ones on average, and anion vacancies' 0.5 eV; those tests had no larger supercell and no relaxation in the hybrid."}, "notes": ["An element's sites are numbered in the order in which the structure lists them.", "The remaining notes are on the crystal's structure and ground state.", "The gap in r²SCAN is typically 20 to 30% too narrow, by our tests."], "caution": "Some of these results are doubtful; see the notes after them.", "values": {"stable_charges": null, "transition_levels": null}, "structure": {"cell": {"a": 11.372, "c": 4.651}, "sites": [["Ca", "4g", 0.1648, 0.6648, 0], ["Ge", "2d", 0, 0.5, 0.5], ["Ge", "4g", 0.3664, 0.8664, 0], ["Ge", "8i", 0.0666, 0.1875, 0.4904], ["O", "8i", 0.001, 0.3833, 0.2519], ["O", "8i", 0.0279, 0.2806, 0.7759], ["O", "8i", 0.0678, 0.8598, 0.3387], ["O", "8i", 0.1698, 0.2343, 0.2311]], "relaxed_in": "r²SCAN", "starting_structure": "a measured one from the Crystallography Open Database"}, "ground_state": {"method": "r²SCAN", "program": "our DFT code", "energy_above_hull_meV_per_atom": 2, "magnetic_order": "none"}, "notes_on_the_results": {"notes": ["Charges from +2 to −4 were calculated, in a supercell of 100 atoms whose images lie 9.3 Å apart. There, at one mean-value k-point, away from Γ, VASP relaxed 186 defect structures with PBEsol, and then, with r²SCAN, the best at each charge that the defect held. A relaxation stops, often at its first step in the second functional, once it is predicted to gain under 4 meV more in the first or 8 meV in the second, and that gain is counted. One that runs out of steps may have up to 50 meV left. The size correction (after Kumagai and Oba) uses a static permittivity of 9.4 to 9.6 by axis. Each of three sites of Ge had its own search through the charges. The numbers here are for the site Ge1, on which the defect costs least in r²SCAN, to within 0.1 eV, in mid-gap.", "VASP then relaxed the perfect cell and eight of the defect's structures in HSE06, on the same lattice. The perfect cell's atoms moved by up to 0.02 Å, which gained 0.05 eV, and the defect's structures were given the same moves beforehand. The valence-band top is the perfect cell's highest level, moved by r²SCAN's step from its k-point to the true top. The gap of 5.10 eV is HSE06's by our DFT code on r²SCAN's structure, plus the 0.05 eV by which relaxing widened it at the cell's k-point.", "With r²SCAN, VASP also relaxed the states that are stable or nearly so in a larger supercell, of 200 atoms whose images lie 14.7 Å apart, and corrected them likewise. That changed their energies by 0.00 eV at +2, 0.00 eV at +1, −0.06 eV at 0, +0.07 eV at −1, +0.10 eV at −2, +0.25 eV at −3 and +0.34 eV at −4. HSE06 wasn't run in that cell, and its energies at those charges are given the same changes. A still larger cell might move a level by up to as much again, either way.", "Its levels in HSE06 aren't settled, since not every run finished soundly.", "Counting from the valence-band top, the study from r²SCAN's energies, in HSE06's gap of 5.05 eV on r²SCAN's structure, has (+2/+1) at 0.99 eV; (+1/0) at 1.59 eV; (0/−2) at 3.06 eV; (−2/−4) at 3.89 eV.", "These further numbers aren't settled. By HSE06's own states, at +2, +1, 0, −1, −2, −3 and −4, (+2/+1) lies 1.06 eV above the valence-band top, (+1/0) lies 1.74 eV above the valence-band top, the metastable (−3/−4) lies 2.05 eV below the conduction-band bottom, (0/−2) lies 1.95 eV below the conduction-band bottom and (−2/−4) lies 1.16 eV below the conduction-band bottom."]}, "run_times": {"this_property": ["Our DFT code, r²SCAN single point (50 atoms, 16 k-points): 20 s on 4 vCPUs (AMD EPYC).", "Our DFT code, HSE06 single point with band energies (50 atoms, 8 k-points, bands at 3 k-points): 2.9 min on 16 vCPUs (AMD EPYC).", "Our DFT code, r²SCAN single point with band energies (50 atoms, 32 k-points, bands at 4 k-points): 15 s on 16 vCPUs (AMD EPYC).", "Our DFT code, r²SCAN DFPT Γ-point phonons, permittivity and Born charges with their ground state (50 atoms, 16 k-points, further k-points of its own for the field's response): 3.5 min on 16 vCPUs (AMD EPYC).", "pydefect, finite-size charge corrections, 192 runs: 2 to 14 s each on 4 vCPUs, summing to 11 min.", "Its runs, timed or not, include those on the perfect crystal, and the semilocal search for the defect's structures."]}}